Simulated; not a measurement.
{"formula": "HfCrP", "space_group": "Pnma", "property": "magnetic ground state among collinear orders", "method": {"name": "r²SCAN", "program": "dft", "known_error": "On metals of V to Ni other than oxides and halides in our tests, it told rightly whether a magnet has a net moment or is an antiferromagnet in 82 of 96, made strong magnets' net moments 14% too large on average, and gave moments to 13 of 22 that have no magnetic order. Its competing phases and elements may have used one too. Put on one zero, their energies agreed within 0.13 meV per atom in nine of ten, but about one magnetic run in fifty ended in another state."}, "notes": ["The moments are spins alone, and a site's is that within a sphere whose radius is about 0.4 of its atom's shortest bond.", "The values with spin–orbit coupling rest on a further run, with no atom moved and the spins started along c. All the others leave it out.", "r²SCAN puts the magnetic metals Cr, Fe and Co too low in energy beside many of their compounds, so one that has been made can seem unstable, most of all where that element is among its competing phases.", "r²SCAN can give a metal moments that are too large, or that the real one lacks, and can choose the wrong order."], "caution": "Some of these results are doubtful; see the notes after them.", "values": {"magnetic_order": "antiferromagnetic", "kind_of_order_is_decided_in_this_method": true, "net_moment_μB_per_formula_unit": 0.0, "site_moments_μB": {"Hf": [0.08, -0.08], "Cr": [2.4, -2.4]}, "with_spin_orbit": {"sizes_of_spin_moments_μB": {"Cr": 2.4}}, "without_it_on_the_same_k_points": {"sizes_of_spin_moments_μB": {"Cr": 2.4}}, "list_of_orders": [{"order": "the ground state's order (spins opposed in all of the Cr–Cr pairs at 2.69 Å and none at 4.32 Å)", "energy_meV_per_magnetic_atom": -213}, {"order": "spins opposed in all of the Cr–Cr pairs at 2.69 Å and half at 4.32 Å", "energy_meV_per_magnetic_atom": -110}, {"order": "spins opposed in all of the Cr–Cr pairs at 2.69 Å and all at 4.32 Å", "energy_meV_per_magnetic_atom": -73}, {"order": "spins opposed in none of the Cr–Cr pairs at 2.69 Å and half at 4.32 Å (1.9 μB on Cr)", "energy_meV_per_magnetic_atom": -30}, {"order": "parallel spins (1.6 μB on Cr)", "energy_meV_per_magnetic_atom": 0}]}, "structure": {"cell": {"a": 6.36, "b": 3.693, "c": 7.58}, "sites": [["Hf", "4c", 0.0289, 0.25, 0.173], ["Cr", "4c", 0.1379, 0.25, 0.5568], ["P", "4c", 0.2665, 0.25, 0.865]], "relaxed_in": "r²SCAN", "starting_structure": "a calculated one from the Materials Cloud three-dimensional crystals database, as copied in the data set Massive Atomic Diversity"}, "ground_state": {"method": "r²SCAN", "program": "dft", "energy_above_hull_meV_per_atom": 11}, "notes_on_the_results": {"notes": ["By their coarse meshes of k-points, the list's energies can be several meV off.", "Spins are opposed in all of the Cr–Cr pairs at 2.69 Å and in none at 3.69 Å. The spins form alternating (010) layers, 1.8 Å apart.", "This is the lowest state found from 25 collinear starts. The list's distances and energies, per Cr, are from rougher runs with fewer k-points, on one structure close to the final one. With the two compared states relaxed and with the full k-points, this state lies 170 meV per Cr below parallel spins. The list leaves out further states, from −6.6 up."]}}